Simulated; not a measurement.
{"formula": "Tb6TcO12", "space_group": "R-3", "property": "band gap", "method": {"name": "HSE06, without phonons or spin–orbit coupling", "program": "our DFT code", "known_error": "In our one test on a magnet of a 4d or 5d metal HSE06's gap was about 2 eV wider than the measured one, and in 44 magnetic insulators of 3d metals it missed by 0.7 eV on average."}, "notes": ["Real 4f levels can lie within the gap, and absorb light below it.", "An atomic sphere holds only a third to three quarters of a 4d or 5d ion's spin.", "Coordinates of k are in the reciprocal axes of the conventional cell.", "The remaining notes are on the crystal's structure and ground state.", "Tb is calculated as trivalent, with its 4f electrons held in the core, so their moment and levels are left out. Its PAW file is pslibrary's, regenerated with an added f projector that was set by agreement with VASP.", "r²SCAN can choose the wrong magnetic order, or give one to a crystal that really has none."], "caution": "Some of these results are doubtful; see the notes after them.", "structure": {"cell": {"a": 9.787, "c": 9.36}, "sites": [["Tb", "18f", 0.0438, 0.2559, 0.6441], ["Tc", "3a", 0, 0, 0], ["O", "18f", 0.0342, 0.2241, 0.4013], ["O", "18f", 0.0398, 0.1838, 0.89]], "relaxed_in": "r²SCAN", "starting_structure": "a calculated one from the Alexandria database"}, "values": {"band_gap_eV": 1.61, "gap_type": "direct", "valence_top_at": "zone-boundary point k = (0.5, 0, 0.5)", "conduction_bottom_at": "zone-boundary point k = (0.5, 0, 0.5)", "least_direct_gap_eV": 1.61, "sizes_of_the_largest_moments_within_atomic_spheres_μB": {"Tc": 0.57}}, "ground_state": {"method": "r²SCAN", "program": "our DFT code", "energy_above_hull_meV_per_atom": 0, "band_gap_eV": 0.34, "magnetic_order_without_4f_moments": "ferromagnetic", "kind_of_order_is_decided_in_this_method": false}, "notes_on_the_results": {"notes": ["Both edges belong to the majority spin.", "HSE06 can hold up moments and open a false gap in a compound of a 4d or 5d metal that is really a metal, as many ruthenates and molybdates are.", "The remaining notes are on the crystal's structure and ground state.", "Tb's filled 4f level can really lie above the anions' bands, and narrow the gap greatly. Tb₂O₃'s measured optical gap is 3.8 eV (quoted by Gillen et al., arXiv:1208.0503), while in our test HSE06 gave 5.1 with Tb's 4f shell frozen.", "The magnetic order is undecided, since the lowest states are too close to rank with confidence.", "The gap depends on the order: in r²SCAN and on the same k-points, another state, with opposed spins and no net moment, has a gap that is 0.06 eV wider."]}, "run_times": {"this_property": ["Our DFT code, HSE06 single point with band energies (19 atoms, 54 k-points, bands at 3 k-points, spin-polarised): 5.6 min on 16 vCPUs (Intel Xeon)."]}}